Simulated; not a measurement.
{"formula": "BaMg(SO4)2", "space_group": "R-3", "property": "relaxed structure and formation energy", "method": {"name": "r²SCAN", "program": "dft", "known_error": "On oxides and halides in our tests, it missed measured formation enthalpies by 0.07 eV per atom and volumes by 1% on average. Its competing phases and elements may have used any of our builds. Put on one zero, their energies agreed within 0.13 meV per atom in nine of ten, but about one magnetic run in fifty ended in another state."}, "notes": ["A learned potential took the relaxation's first steps, and DFT finished it. No distortion of lower symmetry was looked for, except any that an order of spins or orbitals brings, so the crystal may be unstable against one.", "The hull is built from a list of measured and predicted phases of these elements, in the same method. Most of those were relaxed by a learned potential and then loosely by DFT, which in a few left the potential's cell as it was.", "A label such as O1 counts that element's sites, in the structure's order.", "The formation energy is relative to bcc Ba, hcp Mg, orthorhombic S₈ and O₂ molecules.", "Our list of phases has no other structure of this formula, so none was compared.", "The gap in r²SCAN is typically 20 to 30% too narrow, by our tests."], "values": {"formation_energy_eV_per_atom": -2.283, "energy_above_hull_meV_per_atom": 5, "cohesive_energy_eV_per_atom": 4.98, "band_gap_eV": 7.01, "gap_is_direct": false, "least_direct_gap_eV": 7.07, "density_g_per_cm3": 3.85, "volume_Å3_per_atom": 12.7, "magnetic_order": "none", "dimensions_of_bonding": 3, "is_polar": false, "nearest_neighbours_Å": {"S–O": 1.48, "Mg–O": 2.08, "Ba–O": 2.87}, "neighbours": {"Ba": "12 O (6 at 2.87 and 6 at 3.05 Å) [distorted BaO₁₂ cuboctahedron]", "Mg": "6 O at 2.08 Å [MgO₆ octahedron]", "S": "4 O (3 at 1.48 and 1 at 1.49 Å)", "O1": "1 S at 1.49 Å and 3 Ba at 2.87 Å", "O2": "1 S at 1.48 Å, 1 Mg at 2.08 Å and 1 Ba at 3.05 Å"}, "lowest_mixture_of_other_formulas": [{"formula": "BaSO4", "space_group": "Pnma", "share_of_atoms": 0.5, "formation_energy_eV_per_atom": -2.453, "structure_is_from": "the Materials Project"}, {"formula": "MgSO4", "space_group": "Cmcm", "share_of_atoms": 0.5, "formation_energy_eV_per_atom": -2.123, "structure_is_from": "the Materials Project"}], "energy_above_that_mixture_meV_per_atom": 5}, "structure": {"cell": {"a": 4.903, "c": 21.958}, "sites": [["Ba", "3a", 0, 0, 0], ["Mg", "3b", 0, 0, 0.5], ["S", "6c", 0, 0, 0.2431], ["O", "6c", 0, 0, 0.3109], ["O", "18f", 0.0249, 0.2986, 0.2227]], "relaxed_in": "r²SCAN", "before_relaxation": {"source": "a calculated one from the Alexandria database", "space_group": "R-3", "cell": {"a": 4.962, "c": 22.501}, "sites": [["Ba", "3a", 0, 0, 0], ["Mg", "3b", 0, 0, 0.5], ["S", "6c", 0, 0, 0.2423], ["O", "6c", 0, 0, 0.3091], ["O", "18f", 0.0292, 0.2991, 0.2225]]}}, "notes_on_the_results": {"notes": ["Through its 12 O, Ba shares edges with 6 Ba and 6 S, and corners with 6 Mg. Through its 6 O, Mg shares corners with 6 Ba and 6 S. Through its 4 O, S shares edges with 3 Ba, and corners with 3 Mg.", "No moments survive from a start with parallel spins.", "The band gap is indirect, from the zone-boundary point k = (0, 0, 1.5) to Γ. The least direct gap lies at Γ. Here k is in the reciprocal axes of the conventional cell."]}, "run_times": {"relaxation_and_ground_state": ["The learned potential PET-MAD, first guess at the structure, which DFT may not use (12 atoms): 8 s on 4 vCPUs (Intel Xeon).", "r²SCAN single point, 2 runs (12 atoms): 10 s (256 k-points) and 12 s (81 k-points, spin-polarised) on 4 vCPUs (AMD EPYC).", "r²SCAN relaxation (12 atoms, 81 k-points, 5 steps): 11 s on 4 vCPUs (AMD EPYC).", "r²SCAN single point with band energies, 2 runs (12 atoms, 81 k-points): 7 s (bands at 6 k-points) and 13 s (bands at 68 k-points) on 4 vCPUs (AMD EPYC).", "Together these used 4.1 vCPU-minutes."]}}